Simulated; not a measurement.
{"formula": "TlAgGa2Cl8", "space_group": "R-3", "property": "relaxed structure and formation energy", "method": {"name": "r²SCAN+rVV10", "program": "our DFT code"}, "notes": ["A learned potential took the relaxation's first steps, and DFT finished it. No distortion of lower symmetry was looked for, except any that an order of spins or orbitals brings, so the crystal may be unstable against one.", "The values with spin–orbit coupling rest on a further run, with no atom moved. All the others leave it out. In our tests on six compounds, our DFT code and VASP differed by 0.01 eV per atom on average in the coupling's effect on the formation energy.", "The hull is built from a list of measured and predicted phases of these elements, in the same method. Most of those were relaxed by a learned potential and then loosely by DFT, which in a few left the potential's cell as it was.", "In our tests the cohesive energies of 22 transition metals missed by 0.4 eV per atom on average, and a compound carries its elements' errors in proportion.", "Without spin–orbit coupling, which lowers free atoms of Tl, Pb, Bi and Po, the cohesive energy is too high.", "A label such as Cl1 counts that element's sites, in the structure's order.", "The formation energy is relative to hcp Tl, fcc Ag, α-Ga and Cl₂ molecules.", "Our list of phases has no other structure of this formula, so none was compared.", "r²SCAN+rVV10 puts Cu's and Ag's filled d levels too high, so such a compound's gap is typically 1 to 2 eV too narrow, and can close.", "With spin–orbit coupling a gap in r²SCAN+rVV10 is usually too narrow, so it needn't be nearer the real one than the gap without."], "structure": {"cell": {"a": 6.299, "c": 26.691}, "sites": [["Tl", "3a", 0, 0, 0], ["Ag", "3b", 0, 0, 0.5], ["Ga", "6c", 0, 0, 0.2517], ["Cl", "6c", 0, 0, 0.3333], ["Cl", "18f", -0.0081, 0.3494, 0.4404]], "relaxed_in": "r²SCAN+rVV10", "before_relaxation": {"source": "a calculated one from the Alexandria database", "space_group": "R-3", "cell": {"a": 6.486, "c": 28.196}, "sites": [["Tl", "3a", 0, 0, 0], ["Ag", "3b", 0, 0, 0.5], ["Ga", "6c", 0, 0, 0.2498], ["Cl", "6c", 0, 0, 0.3279], ["Cl", "18f", 0.002, 0.3497, 0.4407]]}}, "values": {"formation_energy_eV_per_atom": -1.299, "energy_above_hull_meV_per_atom": 0, "cohesive_energy_eV_per_atom": 3.14, "band_gap_eV": 3.8, "gap_is_direct": false, "least_direct_gap_eV": 3.86, "density_g_per_cm3": 3.99, "volume_Å3_per_atom": 25.47, "magnetic_order": "none", "formation_energy_with_spin_orbit_eV_per_atom": -1.281, "band_gap_with_spin_orbit_eV": 3.65, "least_direct_gap_with_spin_orbit_eV": 3.72, "dimensions_of_bonding": 3, "is_polar": false, "nearest_neighbours_Å": {"Ga–Cl": 2.18, "Ag–Cl": 2.74, "Tl–Cl": 3.49}, "neighbours": {"Tl": "12 Cl (6 at 3.49 and 6 at 3.64 Å) [TlCl₁₂ cuboctahedron]", "Ag": "6 Cl at 2.74 Å [AgCl₆ octahedron]", "Ga": "4 Cl (1 at 2.18 and 3 at 2.19 Å) [GaCl₄ tetrahedron]", "Cl1": "1 Ga at 2.18 Å and 3 Tl at 3.64 Å", "Cl2": "1 Ga at 2.19 Å, 1 Ag at 2.74 Å (Ga–Cl–Ag 121°) and 1 Tl at 3.49 Å"}, "lowest_mixture_of_other_formulas": [{"formula": "AgGaCl4", "space_group": "P2_1/c", "share_of_atoms": 0.5, "formation_energy_eV_per_atom": -1.174, "structure_is_by_analogy": true}, {"formula": "TlGaCl4", "space_group": "Pnma", "share_of_atoms": 0.5, "formation_energy_eV_per_atom": -1.405, "structure_is_from": "the Materials Project"}], "energy_above_that_mixture_meV_per_atom": -9}, "notes_on_the_results": {"notes": ["Through its 12 Cl, Tl shares edges with 6 Tl and 6 Ga, and corners with 6 Ag. Through its 6 Cl, Ag shares corners with 6 Tl and 6 Ga. Through its 4 Cl, Ga shares edges with 3 Tl, and corners with 3 Ag.", "The relaxed crystal is itself among the listed phases, one from Alexandria.", "No moments survive from a start with parallel spins.", "The band gap is indirect, from the zone-boundary point k = (0, 0.5, 1) to the zone-boundary point k = (0, 0, 1.5). The least direct gap lies at the zone-boundary point k = (0, 0, 1.5). Here k is in the reciprocal axes of the conventional cell."], "on_the_method": {"known_error": "On compounds with a large volume per atom in our tests, it missed measured formation enthalpies by 0.06 eV per atom and volumes by 1.7% on average. Its competing phases and elements may have used any of our builds. Put on one zero, their energies agreed within 0.13 meV per atom in nine of ten, but about one magnetic run in fifty ended in another state."}}, "run_times": {"relaxation_and_ground_state": ["The learned potential PET-MAD, first guess at the structure, which DFT may not use (12 atoms): 15 s on 4 vCPUs (AMD EPYC).", "Our DFT code, r²SCAN+rVV10 single point, 2 runs (12 atoms): 9 s (25 k-points) and 16 s (32 k-points, spin-polarised) on 4 vCPUs (Intel Xeon).", "Our DFT code, r²SCAN+rVV10 relaxation, 2 runs (12 atoms): 10 s (196 k-points, 2 steps) and 11 s (32 k-points, 6 steps) on 16 vCPUs (Intel Xeon).", "Our DFT code, r²SCAN+rVV10 single point with band energies (12 atoms, 32 k-points, bands at 51 k-points): 7 s on 16 vCPUs (Intel Xeon).", "Our DFT code, r²SCAN+rVV10 single point with band energies (12 atoms, 32 k-points, bands at 26 k-points): 15 s on 4 vCPUs (Intel Xeon).", "Our DFT code, r²SCAN+rVV10+SOC single point with band energies, 2 runs (12 atoms, 25 k-points): 8 s (bands at 9 k-points) and 10 s (with a search for the band edges over many further k-points) on 16 vCPUs (Intel Xeon).", "Together these used 16 vCPU-minutes."]}}